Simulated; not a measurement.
{"formula": "Nb2Co3Si", "space_group": "P6_3/mmc", "property": "Bader charges", "method": {"name": "r²SCAN, with Bader's analysis of the density", "program": "our DFT code", "known_error": "In our tests on over 100 crystals, our DFT code's and VASP's mean charges of an element differed by 0.01 e in the median, and by about 0.3 e at most, in perchlorates, where our DFT code's match a calculation with all the electrons."}, "notes": ["A Bader charge is not an oxidation state: in a salt it's usually smaller, and in an alloy it also counts how the atoms share the space.", "Our own script averages the atoms' charges, and gives any maximum of the density on a bond between two like atoms of a non-metal or metalloid to those atoms.", "Electrons between the atoms, as in an electride, count as an atom's unless the density has a maximum there.", "The remaining notes are on the crystal's structure and ground state.", "r²SCAN puts the magnetic metals Cr, Fe and Co too low in energy beside many of their compounds, so one that has been made can seem unstable, most of all where that element is among its competing phases."], "caution": "The crystal's structure or ground state is in some doubt; see the notes after the results.", "values": {"mean_charges_e": {"Nb": 1.08, "Co": -0.63, "Si": -0.25}, "mean_basin_volumes_Å3": {"Nb": 13.3, "Co": 12.1, "Si": 12.6}}, "structure": {"cell": {"a": 4.823, "c": 7.507}, "sites": [["Nb", "4f", "1/3", "2/3", 0.0602], ["Co", "6h", 0.8305, 0.661, 0.25], ["Si", "2a", 0, 0, 0]], "relaxed_in": "r²SCAN", "starting_structure": "a calculated one from the Materials Project"}, "ground_state": {"method": "r²SCAN", "program": "our DFT code", "energy_above_hull_meV_per_atom": 32, "magnetic_order": "antiferromagnetic", "kind_of_order_is_decided_in_this_method": false}, "notes_on_the_results": {"notes": ["The remaining notes are on the crystal's structure and ground state.", "The magnetic order is undecided, since the lowest states are too close to rank with confidence. DFT often gives a metal weak moments that the real one lacks, so this one's may not be real."]}, "run_times": {"this_property": ["Our DFT code, r²SCAN single point with Bader charges (24 atoms, 350 k-points, spin-polarised): 77 s on 16 vCPUs (AMD EPYC)."]}}